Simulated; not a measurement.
{"formula": "BaLu2O4", "space_group": "Pnma", "property": "surface energy and band edges", "of": {"face": "(1 0 1)", "termination": "Lu, with BaO at 0.52 Å beneath it as cut"}, "method": {"name": "r²SCAN on a slab", "program": "dft", "known_error": "In our r²SCAN tests on ten faces, ionisation energies were 0.8 eV too low on average and up to 1.7 (MgO and ZnO), and seven faces' affinities 0.4 eV off on average and up to 1.2; the surface energy is untested."}, "notes": ["Those differ slightly, which adds to the error of any difference between the runs, and can by itself fail a check.", "The band edges given are the crystal's own.", "The surface stress is rough: in our test on one face of a metal, it went from 0.8 to 1.9 N/m with the mesh and the thickness.", "The cut breaks 15.0 Lu–O (2.25 to 2.29 Å) and 11.3 Ba–O (2.85 to 2.91 Å) bonds per nm², for the two new faces together.", "The slab is bare and stoichiometric. A learned potential (PET-OMat) chose its cut and starting positions, from which r²SCAN relaxed it, with its middle held. A reconstruction may have been missed.", "The remaining notes are on the crystal's structure and ground state.", "The gap in r²SCAN is typically 20 to 30% too narrow, by our tests."], "caution": "Some of these results are doubtful; see the notes after them.", "structure": {"cell": {"a": 10.299, "b": 3.379, "c": 11.93}, "sites": [["Ba", "4c", 0.2463, 0.25, 0.1499], ["Lu", "4c", 0.0724, 0.25, 0.3897], ["Lu", "4c", 0.0782, 0.25, 0.8921], ["O", "4c", 0.07, 0.25, 0.5738], ["O", "4c", 0.2908, 0.25, 0.8461], ["O", "4c", 0.3866, 0.25, 0.5179], ["O", "4c", 0.4804, 0.25, 0.2825]], "relaxed_in": "r²SCAN", "starting_structure": "a calculated one from the Materials Project", "slab": {"atoms": 84, "thickness_A": 23.4, "surface_cell": {"a": 3.38, "b": 15.76, "gamma": 90.0}}}, "values": {"surface_energy_J_per_m2": 2.17, "ionisation_energy_eV": 4.03, "electron_affinity_eV": 0.49, "work_function_eV": 3.73, "gap_at_face_eV": 0.0, "tensile_surface_stress_averaged_over_directions_N_per_m": -1.6, "outer_atoms_move_out_from_slab_middle_A": {"Lu": -0.03}}, "ground_state": {"method": "r²SCAN", "program": "dft", "energy_above_hull_meV_per_atom": 0, "magnetic_order": "none"}, "notes_on_the_results": {"notes": ["The face has states of its own at the Fermi level. Moments or a larger reconstruction could open a gap and lower the energy.", "A calculation of the band edges in HSE06 failed.", "Another cut of this face, which the learned potential puts about as low or lower, wasn't calculated to the end or failed a check.", "The remaining notes are on the crystal's structure and ground state.", "Learned potentials relaxed some other structures of this formula and put them higher, and DFT didn't calculate them, so one may still be lower."]}, "run_times": {"this_property": ["The learned potential PET-OMat, first guess at the structure, which DFT may not use (28 atoms): 10 s on 4 vCPUs (AMD EPYC).", "The learned potential PET-OMat, screening and relaxations of candidate slabs, 4 runs: from 51 s (at most 128 atoms, 1 face) to 11 min (at most 128 atoms, 13 faces) on 16 vCPUs, summing to 18 min.", "r²SCAN relaxation in a fixed cell, 6 runs (cell with vacuum): from 24 s (28 atoms, 10 k-points, 6 steps) to 3.0 min (84 atoms, 33 k-points, 8 steps) on 16 vCPUs (AMD EPYC), summing to 8.6 min.", "r²SCAN relaxation in a fixed cell (56 atoms, 6 k-points, cell with vacuum, 6 steps): 5 s on one H100 GPU.", "r²SCAN single point, 4 runs (28 atoms): from 20 s (36 k-points) to 51 s (12 k-points, cell with vacuum) on 4 vCPUs, summing to 2.1 min.", "r²SCAN single point, 10 runs: from 14 s (56 atoms, 18 k-points) to 2.9 min (84 atoms, 64 k-points, cell with vacuum) on 16 vCPUs (AMD EPYC), summing to 11 min.", "r²SCAN single point with band energies, 3 runs (cell with vacuum): from 81 s (56 atoms, 12 k-points, bands at 23 k-points) to 4.2 min (84 atoms, 64 k-points, bands at 23 k-points) on 16 vCPUs (AMD EPYC), summing to 9.2 min.", "r²SCAN single point with band energies, 2 runs (28 atoms, bands at 1 k-point): 16 s (12 k-points) and 20 s (24 k-points) on 4 vCPUs (AMD EPYC).", "HSE06 single point (28 atoms, 12 k-points): 16 s on 16 vCPUs (AMD EPYC 9R45).", "HSE06 single point, 2 runs (cell with vacuum): 7.8 min (28 atoms, 8 k-points) and 59 min (56 atoms, 4 k-points) on 16 vCPUs (AMD EPYC).", "HSE06 single point, unfinished (56 atoms, 12 k-points, cell with vacuum): 20 h on 16 vCPUs (AMD EPYC).", "Together these used 351 vCPU-hours and 5 s of an H100.", "These runs were for 4 cuts of its faces together."]}}